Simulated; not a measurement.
{"material": "amorphous Sr₀.₈Si₀.₂O₁.₂ on monolayer MoS₂", "family": "amorphous insulators on monolayer channels", "design": {"channel": "MoS2", "host": "Sr", "guest": "Si", "share": 0.2, "nitrogen": 0}, "what": "band alignment of amorphous Sr₀.₈Si₀.₂O₁.₂ and monolayer MoS₂, as the mean of 12 stacks", "method": "A stack is periodic, with one perfect trigonal prismatic sheet of 12 formula units between the two faces of a film of the insulator. The film was melted and quenched alone by the learned potential PET-MAD, with every mass set to 25 u, and four hydrogens on each face, which extra anions balance (two H₂O in an oxide). Restraints kept it within 21 Å, the anions apart, and each hydrogen on an anion near its face. That potential, with D3's dispersion, laid the sheet on the film and set the stack's height. Then r²SCAN+rVV10 relaxed its atoms for up to about eight steps at Γ, and r²SCAN at one other k-point lined up the sheet and the film's middle by the potentials at their atoms. The insulator's edges are medians over 6 cells of the glass alone, which PET-MAD quenched and r²SCAN relaxed. They are from PBE0 with 1/ε∞ of exact exchange, in one snapshot of PET-MAD's zero-point and 300 K vibrations. The sheet is cut from the 2H crystal, as r²SCAN+rVV10 relaxes that. Its edges are the free sheet's in HSE06, each moved as spin–orbit coupling moves r²SCAN's. The code is our DFT code, but for the crystal, the spin–orbit shifts and the glass's ε∞, which are VASP's. VASP is version 6.6.1, in our patched build r9 for the channel, and our patched build r10 for the permittivity. Stacks and cells of the glass are tested by their structures, with limits of our own, and those that fail are left out of the means. A stack fails if its film flew apart in the melt, if its film is polarised, if it holds a molecule of N₂, or if it partly crystallised. A cell of the glass fails for either of the last two reasons, and also counts as partly crystallised if neighbouring cations' bond-order vectors q₆ overlap by over 0.5 on average. One with a bond between two anions is also run in r²SCAN on 2×2×2 k-points, and fails unless it has a gap of at least 0.5 eV there. Any that fail several tests are counted under only one. The method's own check against measurements was made without these tests. A film counts as polarised if its ions' formal charges, such as −2 for O, add up to a dipole of over 15 e Å, or if its potential varies by over 1 eV with depth. That potential is r²SCAN's at the atoms, less the bulk glass's, averaged over each of six layers 3 Å deep, and without the part that the two surfaces share in the median of this design's films. PET-MAD gives forces in two ways, as the gradient of its energy and by a quicker direct prediction, which needn't agree with it. The glass alone was quenched with the gradient. The stacks, and the glasses in the method's own check against measurements, were quenched with the direct forces. The optical permittivity is from r²SCAN in VASP.", "check_against_measurements": {"summary": "This method failed its check, against 20 barriers for holes by photoemission on MoS₂ and WS₂ of one or more layers. A change of insulator was 1.31 eV off (root mean square), where 0.5 was allowed and predicting no change gives 1.28. The values were 1.0 eV off, and the worst, one each of TiO₂ and ZnO, 2.5 eV. Three changes of channel on silica were 0.95 eV off, against 0.57. Six conduction edges by internal photoemission were from 0.4 eV too low to 1.4 eV too high. These figures are from before hydrogen was tethered to the anions in the melt. The channel's gap, which the barrier for electrons subtracts, is unchecked, as are the density, the permittivity and the bonds.", "properties": {}}, "caveats": ["A stack has a gap if r²SCAN gives it over 0.3 eV at its one k-point. The others are averaged in, and the mean is unsound if they are the majority.", "By our own rule, a cell is partly crystallised if its cations' strongest Bragg peak is over half a perfect crystal's. Glassy ones have 0.15 to 0.4 of it, and some lie between.", "The hybrid's gaps of these glasses can miss those of real films by about 2 eV either way. Silica's is 9.9 eV against a measured 8.9 (Afanas'ev and Stesmans, 2000).", "The quick quench leaves defects in some films, such as molecules of water, or silicon with under four anions."], "caution": "Some of these results are doubtful; see the notes after them.", "percent_of_stacks_with_a_gap": 8.333, "channel_gap_ev": 2.088, "values": {"electron_barrier_ev": null, "hole_barrier_ev": null, "insulator_gap_ev": 5.432, "density_g_cm3": 4.058, "optical_permittivity": 2.974}, "standard_errors_of_sampling": {"electron_barrier_ev": 0.088, "hole_barrier_ev": 0.092, "insulator_gap_ev": 0.118, "density_g_cm3": 0.019, "optical_permittivity": 0.017}, "standard_deviation_between_stacks_ev": 0.195, "with_the_glass_edges_from": {"r2scan": {"electron_barrier_ev": null, "hole_barrier_ev": null}, "hse06": {"electron_barrier_ev": null, "hole_barrier_ev": null}, "dielectric_dependent_pbe0_at_rest": {"electron_barrier_ev": null, "hole_barrier_ev": null}}, "tests_of_the_structures": {"stacks": {"calculated": 16, "passed": 12, "polarised": 4}, "cells_of_the_glass": {"calculated": 6, "passed": 6}}, "estimate_for_four_sheets": {"how": "No such stack was calculated. Four free sheets' edges are placed by the potentials at their outermost sheet's atoms, in the monolayer's line-up. They are from a 6×6 k-mesh, which can widen the gap by about 0.1 eV.", "electron_barrier_ev": null, "hole_barrier_ev": null, "channel_gap_ev": 1.541}, "definitions": "The barrier for holes is the channel's valence edge less the insulator's, and that for electrons is the insulator's conduction edge less the channel's. By our own rule, the glass's valence edge passes over one filled level for every 20 anions, which in oxides usually puts it 0.2 to 0.7 eV under the highest, and with nitrogen can put it further. Its conduction edge passes over up to as many empty levels that are spread over fewer than ten atoms.", "notes_on_the_results": {"caveats": ["The barriers rest on the dipoles of the film's faces, which the potential and the assumed amount of hydrogen set, and the standard errors leave that out. The potential feels no long-range field, and nothing keeps a film unpolarised. So a stack's barriers are for the film's middle, between faces whose own can differ by up to 1 eV in the stacks that count. An insulator that is grown on a sheet may meet it quite differently, and its screening of the sheet's gap isn't included."], "why_null": "Most of this design's stacks have no gap, so charge can cross their interfaces and pin the line-up. The mean barriers are left null, as are those of each stack with no gap."}, "run_times": ["r²SCAN and HSE06 on the channel in our DFT code, 2 runs (3 to 12 atoms): 8 to 30 s each on 16 vCPUs (AMD EPYC, Intel Xeon).", "melt and quench of the film with PET-MAD, 16 runs (122 atoms): 2,081 to 2,317 s each on 4 vCPUs (AMD EPYC).", "relaxation of the sheet on the film with PET-MAD and D3, 16 runs (158 atoms): 270 to 605 s each on 4 vCPUs (AMD EPYC, Intel Xeon).", "r²SCAN+rVV10 relaxation of the stack in our DFT code, 16 runs (158 atoms): 66 to 121 s each on 16 vCPUs (AMD EPYC, Intel Xeon).", "melt, quench and vibrations of the glass with PET-MAD, on its energy's gradient, 6 runs (99 atoms): 2,998 to 3,094 s each on 4 vCPUs (AMD EPYC).", "r²SCAN relaxation of the glass in our DFT code, 6 runs (99 atoms): 210 to 465 s each on 16 vCPUs (AMD EPYC, Intel Xeon).", "levels of the glass in our DFT code, once with HSE06 and twice with dielectric-dependent PBE0, 6 runs (99 atoms): 215 to 635 s each on 16 vCPUs (AMD EPYC, Intel Xeon)."]}